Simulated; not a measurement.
{"formula": "SrLaAgTe2Se", "space_group": "Cmcm", "property": "band gap", "method": {"name": "HSE06, without phonons or spin–orbit coupling, but for the values that name the coupling", "program": "dft", "known_error": "In our tests on 80 compounds of Cu or Ag, HSE06 missed the measured gap by 0.35 eV on average, and was usually too narrow."}, "notes": ["The change that spin–orbit coupling makes to the gap is from HSE06 made self-consistent with it.", "Coordinates of k are in the reciprocal axes of the conventional cell."], "values": {"band_gap_eV": 1.6, "gap_type": "indirect", "valence_top_at": "Γ", "conduction_bottom_at": "zone-boundary point k = (0, 1, 0)", "least_direct_gap_eV": 1.96, "least_direct_gap_at": "Γ", "band_gap_with_spin_orbit_eV": 1.43, "least_direct_gap_with_spin_orbit_eV": 1.8}, "structure": {"cell": {"a": 4.475, "b": 14.593, "c": 11.16}, "sites": [["Ag", "4c", 0, 0.4773, 0.25], ["Sr", "4c", 0, 0.7359, 0.25], ["La", "4a", 0, 0, 0], ["Te", "8f", 0, 0.3497, 0.0643], ["Se", "4c", 0, 0.0831, 0.25]], "relaxed_in": "r²SCAN+rVV10", "starting_structure": "a calculated one from the Open Quantum Materials Database"}, "ground_state": {"method": "r²SCAN+rVV10", "program": "dft", "energy_above_hull_meV_per_atom": 32, "band_gap_eV": 1.33, "band_gap_with_spin_orbit_eV": 1.2, "magnetic_order": "none"}, "run_times": {"this_property": ["HSE06 single point with band energies (12 atoms, 48 k-points, bands at 2 k-points): 44 s on 16 vCPUs (AMD EPYC).", "HSE06 single point (12 atoms, 12 k-points): 14 s on 16 vCPUs (AMD EPYC).", "HSE06+SOC single point (12 atoms, 12 k-points): 1.9 min on 16 vCPUs (AMD EPYC).", "Together these used 47 vCPU-minutes."]}}